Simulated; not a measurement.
{"series": "Hf0.25Zr0.75O2 with 2 X on cation sites and 2 anion vacancies, in a cell of 32 formula units, stress-free", "what_changes": "the element X", "about": "These values are gathered from the members' own records, and the series may have further members that aren't given here. A pair of members is compared in the methods that have both. The methods disagree on it if two put it in opposite orders, each by more than any stated margin, and it's otherwise too close to tell if one is within that margin. Signs are counted likewise. A percentage is null where the mean size is within the margin. Agreement between methods doesn't show that they're right.", "quantities": [{"quantity": "the monoclinic (P2₁/c) phase's energy over the polar phase's, in meV per formula unit", "methods_and_checks": ["DFT, from structures that the learned potential PET-MAD proposed. Each semilocal functional has its own relaxations, and any other method is a single point on those of r²SCAN+rVV10. The nearest checks against measurements follow, for r²SCAN+rVV10. The tetragonal phase's energy over the monoclinic's at 0 K, against the heats of that change in hot HfO2 and ZrO2: 28% too high on 2 values (mark 30%); the change is 98% off. This missed our marks. Whether the dopants with which one lab found a high remanent polarisation (Y, La, Sr, Ba, Nd, Sm and Er) favour polar over monoclinic HfO2, at 6.25%, more than those with a low one (Al, Ga, In, Mg, Co and Ni): 42 of 42 pairs go the right way. This met our marks. The order within either group wasn't tested. Which way HfO2's phases move with more Y, Sr, Ba, Mg or Ce, against experiment: 5 of 6 go the right way. This met our marks. The wrong one is Mg's."], "members": [{"member": "Sr", "r²SCAN": -29.0, "PBEsol": -30.8, "LDA": -18.2, "HSE06": -39.8}, {"member": "Mg", "r²SCAN": -53.5, "PBEsol": -53.7, "LDA": -41.4, "HSE06": -65.1}, {"member": "Ca", "r²SCAN": -40.7, "PBEsol": -42.2, "LDA": -29.6, "HSE06": -52.6}, {"member": "Ba", "r²SCAN": -25.5, "PBEsol": -27.4, "LDA": -16.1, "HSE06": -34.9}]}, {"quantity": "the tetragonal (P4₂/nmc) phase's energy over the polar phase's, in meV per formula unit", "methods_and_checks": ["DFT, from structures that the learned potential PET-MAD proposed. Each semilocal functional has its own relaxations, and any other method is a single point on those of r²SCAN+rVV10. The nearest checks against measurements follow, for r²SCAN+rVV10. The tetragonal phase's energy over the monoclinic's at 0 K, against the heats of that change in hot HfO2 and ZrO2: 28% too high on 2 values (mark 30%); the change is 98% off. This missed our marks. Whether the dopants with which one lab found a high remanent polarisation (Y, La, Sr, Ba, Nd, Sm and Er) favour polar over monoclinic HfO2, at 6.25%, more than those with a low one (Al, Ga, In, Mg, Co and Ni): 42 of 42 pairs go the right way. This met our marks. The order within either group wasn't tested. Which way HfO2's phases move with more Y, Sr, Ba, Mg or Ce, against experiment: 5 of 6 go the right way. This met our marks. The wrong one is Mg's."], "members": [{"member": "Sr", "note": "In r²SCAN+rVV10 the tetragonal cell is nearer to the cubic phase than to the tetragonal one. Its own record lists a doubt. The cell that is listed as tetragonal is so only on average. It has distorted with the cell's own period, and only 49% of the Hf and Zr that could have eight bonds keep them. An undistorted tetragonal phase would lie higher.", "r²SCAN": -23.9, "PBEsol": -27.3, "LDA": -39.2, "HSE06": -27.3}, {"member": "Mg", "note": "Its own record lists a doubt. Of the Hf and Zr that could have eight bonds in the tetragonal cell, fewer keep them in r²SCAN (53%) than in r²SCAN+rVV10 (80%). So that cell has distorted there, and part of the difference between the functionals is one of structure.", "PBEsol": -6.1, "LDA": -20.2}, {"member": "Ca", "note": "Its own record lists a doubt. The cell that is listed as tetragonal is so only on average. It has distorted with the cell's own period, and only 49% of the Hf and Zr that could have eight bonds keep them. An undistorted tetragonal phase would lie higher.", "r²SCAN": -21.5, "PBEsol": -24.5, "LDA": -36.1, "HSE06": -23.1}, {"member": "Ba", "note": "Its own record lists a doubt. The cell that is listed as tetragonal is so only on average. It has distorted with the cell's own period, and only 58% of the Hf and Zr that could have eight bonds keep them. An undistorted tetragonal phase would lie higher.", "r²SCAN": 4.6, "PBEsol": -0.5, "LDA": -11.8}]}, {"quantity": "the polar phase's gap, in eV", "methods_and_checks": ["DFT, from structures that the learned potential PET-MAD proposed. Each semilocal functional has its own relaxations, and any other method is a single point on those of r²SCAN+rVV10. The gap counts a defect's level. The nearest checks against measurements follow. The HSE06 gap, against a film of Hf0.5Zr0.5O2: 6% too high on 1 value (mark 10%). This met our marks."], "members": [{"member": "Sr", "r²SCAN+rVV10": 3.96, "r²SCAN": 4.01, "PBEsol": 3.51, "LDA": 3.48, "HSE06": 5.06}, {"member": "Mg", "r²SCAN+rVV10": 4.17, "r²SCAN": 4.2, "PBEsol": 3.71, "LDA": 3.71, "HSE06": 5.29}, {"member": "Ca", "r²SCAN+rVV10": 3.91, "r²SCAN": 3.98, "PBEsol": 3.52, "LDA": 3.49, "HSE06": 5.05}, {"member": "Ba", "r²SCAN+rVV10": 4.18, "r²SCAN": 4.2, "PBEsol": 3.66, "LDA": 3.64, "HSE06": 5.24}], "agreement": {"margin": 0.03, "all methods": {"on_each_member's_sign": {"agree": 4, "disagree": 0}, "on_each_pair's_order": {"agree": 4, "disagree": 0, "too_close_to_tell": 2}}, "r²SCAN against r²SCAN+rVV10": {"on_each_member's_sign": {"agree": 4, "disagree": 0}, "on_each_pair's_order": {"agree": 4, "disagree": 0, "too_close_to_tell": 2}, "mean_difference": 0.0425, "mean_absolute_difference_as_percent_of_the_mean_size": 1.0, "mean_absolute_difference_in_changes_between_members_as_percent_of_their_mean_size": 16.7}, "PBEsol against r²SCAN+rVV10": {"on_each_member's_sign": {"agree": 4, "disagree": 0}, "on_each_pair's_order": {"agree": 4, "disagree": 0, "too_close_to_tell": 2}, "mean_difference": -0.455, "mean_absolute_difference_as_percent_of_the_mean_size": 11.2, "mean_absolute_difference_in_changes_between_members_as_percent_of_their_mean_size": 39.2}, "LDA against r²SCAN+rVV10": {"on_each_member's_sign": {"agree": 4, "disagree": 0}, "on_each_pair's_order": {"agree": 4, "disagree": 0, "too_close_to_tell": 2}, "mean_difference": -0.475, "mean_absolute_difference_as_percent_of_the_mean_size": 11.7, "mean_absolute_difference_in_changes_between_members_as_percent_of_their_mean_size": 37.3}, "HSE06 against r²SCAN+rVV10": {"on_each_member's_sign": {"agree": 4, "disagree": 0}, "on_each_pair's_order": {"agree": 4, "disagree": 0, "too_close_to_tell": 2}, "mean_difference": 1.1, "mean_absolute_difference_as_percent_of_the_mean_size": 27.3, "mean_absolute_difference_in_changes_between_members_as_percent_of_their_mean_size": 25.5}}}, {"quantity": "the barrier to uniform reversal across the cation planes, in meV per formula unit", "methods_and_checks": ["DFT, from structures that the learned potential PET-MAD proposed. Each semilocal functional has its own relaxations, and any other method is a single point on those of r²SCAN+rVV10. A barrier is its top over the starting state, so it leaves out the larger climb from any lower structure on the way. Barriers have no measured values. The nearest checks against measurements follow, for r²SCAN+rVV10. The steepest slope of a uniform reversal's energy against its polarisation, on the route where it's least, against the coercive fields along c of (111) HfO2 films with Ce, Y or Zr: 7.7 times as large on 5 values (mark 50%). This missed our marks. Films switch by nuclei and moving walls."], "members": [{"member": "Sr", "r²SCAN+rVV10": 123.5, "r²SCAN": 132.2, "PBEsol": 124.8, "LDA": 124.4, "HSE06": 147.3}, {"member": "Mg", "r²SCAN+rVV10": 147.7, "r²SCAN": 156.5, "PBEsol": 146.7, "LDA": 145.8, "HSE06": 173.0}, {"member": "Ca", "r²SCAN+rVV10": 133.7, "r²SCAN": 142.8, "PBEsol": 134.9, "LDA": 134.8, "HSE06": 159.4}, {"member": "Ba", "r²SCAN+rVV10": 119.0, "r²SCAN": 127.2, "PBEsol": 119.7, "LDA": 119.2, "HSE06": 141.2}], "agreement": {"margin": 2.0, "all methods": {"on_each_member's_sign": {"agree": 4, "disagree": 0}, "on_each_pair's_order": {"agree": 6, "disagree": 0}}, "r²SCAN against r²SCAN+rVV10": {"on_each_member's_sign": {"agree": 4, "disagree": 0}, "on_each_pair's_order": {"agree": 6, "disagree": 0}, "mean_difference": 8.7, "mean_absolute_difference_as_percent_of_the_mean_size": 6.6, "mean_absolute_difference_in_changes_between_members_as_percent_of_their_mean_size": 2.9}, "PBEsol against r²SCAN+rVV10": {"on_each_member's_sign": {"agree": 4, "disagree": 0}, "on_each_pair's_order": {"agree": 6, "disagree": 0}, "mean_difference": 0.55, "mean_absolute_difference_as_percent_of_the_mean_size": 0.8, "mean_absolute_difference_in_changes_between_members_as_percent_of_their_mean_size": 7.7}, "LDA against r²SCAN+rVV10": {"on_each_member's_sign": {"agree": 4, "disagree": 0}, "on_each_pair's_order": {"agree": 6, "disagree": 0}, "mean_difference": 0.075, "mean_absolute_difference_as_percent_of_the_mean_size": 0.8, "mean_absolute_difference_in_changes_between_members_as_percent_of_their_mean_size": 10.1}, "HSE06 against r²SCAN+rVV10": {"on_each_member's_sign": {"agree": 4, "disagree": 0}, "on_each_pair's_order": {"agree": 6, "disagree": 0}, "mean_difference": 24.3, "mean_absolute_difference_as_percent_of_the_mean_size": 18.5, "mean_absolute_difference_in_changes_between_members_as_percent_of_their_mean_size": 12.5}}}, {"quantity": "the barrier on the lowest free path found, in meV per formula unit", "methods_and_checks": ["DFT, from structures that the learned potential PET-MAD proposed. Each semilocal functional has its own relaxations, and any other method is a single point on those of r²SCAN+rVV10. A barrier is its top over the starting state, so it leaves out the larger climb from any lower structure on the way. On a free path the rows of atoms needn't reverse in step, so its barrier depends on the cell's size. The main method is r²SCAN+rVV10. The other methods have only the saddle that is highest in the main one. Barriers have no measured values. The nearest checks against measurements follow, for r²SCAN+rVV10. The steepest slope of a uniform reversal's energy against its polarisation, on the route where it's least, against the coercive fields along c of (111) HfO2 films with Ce, Y or Zr: 7.7 times as large on 5 values (mark 50%). This missed our marks. Films switch by nuclei and moving walls."], "members": [{"member": "Sr", "note": "Not every route had a reversed state to search towards.", "r²SCAN+rVV10": 22.8, "PBEsol": 25.0, "LDA": 23.5, "HSE06": 33.8}, {"member": "Mg", "r²SCAN+rVV10": 19.6, "r²SCAN": 20.3, "PBEsol": 18.3, "LDA": 13.8, "HSE06": 20.0}, {"member": "Ca", "note": "Not every route had a reversed state to search towards.", "r²SCAN+rVV10": 26.7, "r²SCAN": 31.6, "LDA": 27.0, "HSE06": 37.0}, {"member": "Ba", "note": "Not every route had a reversed state to search towards.", "r²SCAN+rVV10": 22.3, "r²SCAN": 27.4, "PBEsol": 24.1, "LDA": 22.3, "HSE06": 32.4}]}, {"quantity": "the polarisation that reverses across the cation planes, in μC/cm²", "methods_and_checks": ["DFT, from structures that the learned potential PET-MAD proposed. Each semilocal functional has its own relaxations, and any other method is a single point on those of r²SCAN+rVV10. The nearest checks against measurements follow, for r²SCAN+rVV10. The polarisation by the tetragonal route, against spontaneous ones inferred from Y-doped HfO2 films: 12% off on 3 values (mark 20%). This met our marks. That polarisation, against √3 times the remanent one of (111) HfO2 films with Ce, Y or Zr: 2.1 times as large on 5 values (mark 20%); the changes are 46% off; 2 of 2 go the right way. This missed our marks. A remanent value counts only the part of a film that is polar and switches."], "members": [{"member": "Sr", "r²SCAN+rVV10": 62.0, "r²SCAN": 63.3, "PBEsol": 62.3, "LDA": 62.3}, {"member": "Mg", "r²SCAN+rVV10": 69.3, "r²SCAN": 69.8, "PBEsol": 68.8, "LDA": 69.6}, {"member": "Ca", "r²SCAN+rVV10": 63.9, "r²SCAN": 64.7, "PBEsol": 63.7, "LDA": 64.0}, {"member": "Ba", "r²SCAN+rVV10": 59.5, "r²SCAN": 61.4, "PBEsol": 60.3, "LDA": 59.7}], "agreement": {"margin": 0.3, "all methods": {"on_each_member's_sign": {"agree": 4, "disagree": 0}, "on_each_pair's_order": {"agree": 6, "disagree": 0}}, "r²SCAN against r²SCAN+rVV10": {"on_each_member's_sign": {"agree": 4, "disagree": 0}, "on_each_pair's_order": {"agree": 6, "disagree": 0}, "mean_difference": 1.12, "mean_absolute_difference_as_percent_of_the_mean_size": 1.8, "mean_absolute_difference_in_changes_between_members_as_percent_of_their_mean_size": 15.0}, "PBEsol against r²SCAN+rVV10": {"on_each_member's_sign": {"agree": 4, "disagree": 0}, "on_each_pair's_order": {"agree": 6, "disagree": 0}, "mean_difference": 0.1, "mean_absolute_difference_as_percent_of_the_mean_size": 0.7, "mean_absolute_difference_in_changes_between_members_as_percent_of_their_mean_size": 14.1}, "LDA against r²SCAN+rVV10": {"on_each_member's_sign": {"agree": 4, "disagree": 0}, "on_each_pair's_order": {"agree": 6, "disagree": 0}, "mean_difference": 0.225, "mean_absolute_difference_as_percent_of_the_mean_size": 0.4, "mean_absolute_difference_in_changes_between_members_as_percent_of_their_mean_size": 2.2}}}]}